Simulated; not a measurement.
{"series": "Guests in place of Al at the Σ5 (210)[001] symmetric tilt boundary of RuAl (CsCl type)", "what_changes": "the guest", "about": "These values are gathered from the members' own records, and the series may have further members that aren't given here. A pair of members is compared in the methods that have both. The methods disagree on it if two put it in opposite orders, each by more than any stated margin, and it's otherwise too close to tell if one is within that margin. Signs are counted likewise. A percentage is null where the mean size is within the margin. Agreement between methods doesn't show that they're right.", "quantities": [{"quantity": "segregation energy, in eV: the guest's lowest form at the boundary less its lowest in the bulk, so negative where it's bound", "methods_and_checks": [{"for": ["Si in place of Al", "P in place of Al", "S in place of Al", "Cl in place of Al", "Ti in place of Al", "Cu in place of Al", "Mo in place of Al", "Ru in place of Al", "W in place of Al"], "about": "r²SCAN relaxations, from a learned potential's search, with the other methods as single points on those structures, scaled to their own lattices. They're at 0 K, with one guest in a small periodic cell. A guest is kept to its named sort of site, in the bulk too, though it may prefer another. In our tests on 6 cases in conducting compounds, twice the area moved the lowest segregation energy by 0.03 eV on average (3% of the mean size, and at most 0.05 eV), and the change in the work of separation by 0.02 eV on average (2% of the mean size, and at most 0.03 eV). Harder searches on other potentials found a form over 0.05 eV lower, in the bulk or at the boundary, in 1 of 20 random cases, and on the faces in 1 of 20. The wider cells were of NiAl, RuAl and TiN, the searches were in those, ZrN and TaN, and neither had a silicide or an antisite. Too few measurements could be compared to pass or fail our segregation energies in conducting compounds. Against the only one, a loosely measured free energy in NiAl, r²SCAN bound the guest too strongly, by 438% of the measured size."}, {"for": ["Mn in place of Al", "Co in place of Al"], "about": "r²SCAN relaxations, from a learned potential's search, with the other methods as single points on those structures, scaled to their own lattices. They're at 0 K, with one guest in a small periodic cell. A guest is kept to its named sort of site, in the bulk too, though it may prefer another. In our tests on 6 cases in conducting compounds, twice the area moved the lowest segregation energy by 0.03 eV on average (3% of the mean size, and at most 0.05 eV), and the change in the work of separation by 0.02 eV on average (2% of the mean size, and at most 0.03 eV). Harder searches on other potentials found a form over 0.05 eV lower, in the bulk or at the boundary, in 1 of 20 random cases, and on the faces in 1 of 20. The wider cells were of NiAl, RuAl and TiN, the searches were in those, ZrN and TaN, and neither had a silicide or an antisite. Too few measurements could be compared to pass or fail our segregation energies in conducting compounds. Against the only one, a loosely measured free energy in NiAl, r²SCAN bound the guest too strongly, by 438% of the measured size."}], "members": [{"member": "Si in place of Al", "r²SCAN": -0.39, "PBEsol": -0.33, "RPBE": -0.37}, {"member": "P in place of Al", "r²SCAN": -0.84, "PBEsol": -0.75, "RPBE": -0.8}, {"member": "S in place of Al", "r²SCAN": -1.03, "PBEsol": -1.0, "RPBE": -1.01}, {"member": "Cl in place of Al", "r²SCAN": -1.14, "PBEsol": -1.13, "RPBE": -1.2}, {"member": "Ti in place of Al", "r²SCAN": 0.0}, {"member": "Mn in place of Al", "PBEsol": 0.0}, {"member": "Co in place of Al", "r²SCAN": -0.08, "PBEsol": -0.3, "RPBE": -0.25}, {"member": "Cu in place of Al", "r²SCAN": -0.51, "PBEsol": -0.53, "RPBE": -0.54}, {"member": "Mo in place of Al", "PBEsol": -0.1}, {"member": "Ru in place of Al", "r²SCAN": -0.53, "PBEsol": -0.83, "RPBE": -0.65}, {"member": "W in place of Al", "r²SCAN": 0.17, "PBEsol": 0.07, "RPBE": 0.12}]}, {"quantity": "change in the ideal work of separation, in eV for each guest, when the boundary is parted into two free faces, with the guest in its lowest form on or just under either face", "methods_and_checks": [{"for": ["Si in place of Al", "P in place of Al", "S in place of Al", "Cl in place of Al", "Ti in place of Al", "Cu in place of Al", "Mo in place of Al", "Ru in place of Al", "W in place of Al"], "about": "r²SCAN relaxations, from a learned potential's search, with the other methods as single points on those structures, scaled to their own lattices. They're at 0 K, with one guest in a small periodic cell. A guest is kept to its named sort of site, in the bulk too, though it may prefer another. In our tests on 6 cases in conducting compounds, twice the area moved the lowest segregation energy by 0.03 eV on average (3% of the mean size, and at most 0.05 eV), and the change in the work of separation by 0.02 eV on average (2% of the mean size, and at most 0.03 eV). Harder searches on other potentials found a form over 0.05 eV lower, in the bulk or at the boundary, in 1 of 20 random cases, and on the faces in 1 of 20. The wider cells were of NiAl, RuAl and TiN, the searches were in those, ZrN and TaN, and neither had a silicide or an antisite. Too few measurements could be compared to pass or fail our changes to cohesion in conducting compounds. r²SCAN had the right sign for 0 of 2 guests that mechanical tests find to strengthen NiAl's boundaries, or for 2 of 2 with the guest left where the cut finds it. No other compound was checked."}, {"for": ["Mn in place of Al", "Co in place of Al"], "about": "r²SCAN relaxations, from a learned potential's search, with the other methods as single points on those structures, scaled to their own lattices. They're at 0 K, with one guest in a small periodic cell. A guest is kept to its named sort of site, in the bulk too, though it may prefer another. In our tests on 6 cases in conducting compounds, twice the area moved the lowest segregation energy by 0.03 eV on average (3% of the mean size, and at most 0.05 eV), and the change in the work of separation by 0.02 eV on average (2% of the mean size, and at most 0.03 eV). Harder searches on other potentials found a form over 0.05 eV lower, in the bulk or at the boundary, in 1 of 20 random cases, and on the faces in 1 of 20. The wider cells were of NiAl, RuAl and TiN, the searches were in those, ZrN and TaN, and neither had a silicide or an antisite. Too few measurements could be compared to pass or fail our changes to cohesion in conducting compounds. r²SCAN had the right sign for 0 of 2 guests that mechanical tests find to strengthen NiAl's boundaries, or for 2 of 2 with the guest left where the cut finds it. No other compound was checked."}], "members": [{"member": "Si in place of Al", "note": "In r²SCAN, on the faces, the cell without the guest is magnetic, which may be an artefact.", "r²SCAN": 0.27, "PBEsol": 0.27, "RPBE": 0.26}, {"member": "P in place of Al", "note": "In r²SCAN, on the faces, the cell without the guest is magnetic, which may be an artefact.", "r²SCAN": 0.24, "PBEsol": 0.32, "RPBE": 0.15}, {"member": "S in place of Al", "note": "In r²SCAN, on the faces, the cell without the guest is magnetic, which may be an artefact.", "r²SCAN": -1.31, "PBEsol": -1.06, "RPBE": -1.52}, {"member": "Cl in place of Al", "note": "In r²SCAN, on the faces, the cell without the guest is magnetic, which may be an artefact.", "r²SCAN": -3.75, "PBEsol": -3.17, "RPBE": -3.65}, {"member": "Ti in place of Al", "note": "In r²SCAN, on the faces, the cell without the guest is magnetic, which may be an artefact.", "RPBE": 0.1}, {"member": "Mn in place of Al", "note": "In r²SCAN, on the faces, the cell without the guest is magnetic, which may be an artefact.", "r²SCAN": 0.0}, {"member": "Co in place of Al", "note": "In r²SCAN, on the faces, the cell without the guest is magnetic, which may be an artefact.", "r²SCAN": -0.04, "PBEsol": 0.29, "RPBE": 0.07}, {"member": "Cu in place of Al", "note": "In r²SCAN, on the faces, the cell without the guest is magnetic, which may be an artefact.", "r²SCAN": -0.2, "RPBE": -0.21}, {"member": "Mo in place of Al", "note": "In r²SCAN, on the faces, the cell without the guest is magnetic, which may be an artefact.", "r²SCAN": 0.19, "PBEsol": 0.23, "RPBE": 0.19}, {"member": "Ru in place of Al", "note": "In r²SCAN, on the faces, the cell without the guest is magnetic, which may be an artefact.", "r²SCAN": 0.53, "PBEsol": 0.81, "RPBE": 0.65}, {"member": "W in place of Al", "note": "In r²SCAN, on the faces, the cell without the guest is magnetic, which may be an artefact.", "r²SCAN": 0.04, "PBEsol": 0.09}]}]}